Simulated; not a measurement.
{"subject": "A step of wet etching: the Si–H bond of SiH₃–H, attacked in water by H₂O₂ with NH₃, as an oxidant, with 3 further water molecules", "context": "The molecule can be a dissolved product of etching. The etchant is met in the SC-1 clean. Clusters and etchants are crossed systematically, so this needn't be a workable etch, and one step's rate isn't a film's etch rate.", "cluster_smiles": "[SiH3:1][H:2]", "etchant_smiles": "[OH:3][OH:4].N", "numbered_atoms": "1 is the centre, 2 leaves it, and 3 or an atom like it attacks, and parts from 4. Protons on N, O, S and halogens are free to move, so the names are of the starting forms.", "total_charge": 0, "method": {"search": "A learned potential (OrbMol-v2), with a correction for the solvent that we fitted to DFT, searched at random for the complexes, intermediates and saddles, with protons passing directly or by way of the other molecules. It kept only paths on which the named etchant breaks the named bond, though a water may bind the centre too, and which leave the cluster's other bonds whole. So an attack by another of the molecules, on another bond or on a capping group may be faster. Most of that search ran on a quicker network that we taught to copy the potential, which then refined the lowest. All structures are closed shells, so no path by way of radicals, or of the solid's own electrons and holes, was searched.", "structures_and_vibrations": "B3LYP-D4 in PySCF, in a C-PCM continuum of water with SMD's radii (but at least 2 Å for metals), then converged the lowest candidates, followed each saddle downhill to both its ends by relaxations in short steps, and gave the vibrations, by differences of its forces. Its basis is def2-SVP on H to F, and def2-TZVP on heavier atoms without the main groups' f functions, with diffuse functions on N, chalcogens and halogens. Every structure, vibration and energy here is from DFT or beyond. ", "energies": "Final energies are single points by PySCF, in the def2-TZVPD basis with density fitting, in SMD's continuum of water at 25 °C, with SMD18's radii for Br and I and at least 2 Å for each metal. Elements past Kr have def2's scalar-relativistic core potentials, and there is no other relativity, no spin–orbit coupling and no counterpoise correction. The second continuum is C-PCM, with 1.2 times the van der Waals radii (1.32 Å for H, and at least 2.4 Å for metals) and no surface tensions. The values in a vacuum are on the same structures. There most ions with two or more negative charges don't bind their last electrons, which only the basis holds in. CCSD(T) is a composite estimate of its basis limit in a vacuum, with ωB97M-V's solvation energy added: Hartree–Fock in quadruple zeta, MP2's correlation extrapolated from triple and quadruple zeta (both by PySCF), and Psi4's DLPNO-CCSD(T) less its local MP2 in triple zeta, with its normal cut-offs, but for a tight one on pairs and looser ones on triples. The bases are jun-cc-pV(n+d)Z for H, B to F and Al to Cl, cc-pwCVnZ for the d block, and aug-cc-pwCVnZ less its highest diffuse shell for the heavier p block, with core potentials from Cu on. The d block's outer cores and the heavier p block's d shells are correlated, and other cores are frozen. On 14 small reactions of ours, the local approximation was 0.014 eV (0.6% of their mean size) from canonical CCSD(T) on average, and at most 0.04 eV (3%), and bound every complex a little too weakly.", "charges_and_bond_orders": "Charges, Wiberg's bond orders (both in intrinsic atomic orbitals) and frontier levels are ωB97M-V's in SMD. Atoms are numbered by their lines in that point's own structure, and angles are in degrees.", "free_energies": "A free energy adds to each method's energy the zero-point and thermal terms of a rigid rotor and harmonic oscillator, with Grimme's free-rotor entropy for soft modes, at 1 mol/L. Each state is the lowest arrangement that was found for it, with no symmetry number or entropy of conformers, so values are for one bond. Changes of conformer and of hydrogen bonds, the moves of protons away from an intermediate's centre or within the reactants' and products' complexes, and a metal's uptake of water are all taken to be fast.", "barriers_and_rates": "The barrier is the largest rise in free energy along the path, from the separate reactants, their complex, or any intermediate that is reached before that rise's top. B3LYP-D4, with estimated thermal terms, judges which minima off the path are so reached. But where such a minimum seemed deep enough to raise the barrier, and its way in lay within about 30 kJ/mol of that top, ωB97M-V at 25 °C settles it for all methods. Every method's barrier is along the path that is lowest by ωB97M-V, which needn't be its own lowest. Rates are Eyring's, with no tunnelling or recrossing. The continuum is that of pure water at 25 °C at every temperature, which is a rough stand-in for a hot or concentrated bath, and its own entropy is counted in the energy. Bringing molecules together costs a gas's entropy here, so a barrier from the separate reactants probably grows too fast with temperature, by roughly 15 kJ/mol in 100 K, and these rates give no reliable activation energy."}, "known_errors": "These calculations missed their check against measurements, in every method. On 31 measured rates of molecules in water, ωB97M-V's barriers are 13 kJ/mol (17%) off on average, which is over a hundredfold in rate. It orders 49 of 53 clearly different pairs of molecules' rates rightly, but its differences are about as far off as the measured ones are large. Against 19 etch rates of Si, Ge and their compounds, each taken as one site's barrier, it's 27 kJ/mol (30%) off, and orders only 16 of 21 clear pairs rightly, so it doesn't predict selectivities. Its 22 activation energies are 30 kJ/mol (51%) too low on average. No molecule tested an oxidation, fluoride's attack on Si, or any bond of Si or Ge but Si–O, and nothing tested HfO₂, ZrO₂, a low-k film or any III–V compound but AlN. For Si–Si and Si–H bonds, ωB97M-V's barriers are 4 kJ/mol (5%) off on average against five etch rates of silicon, in baths with no oxidant. In our oxidations by peroxides, ωB97M-V is on average 14 kJ/mol (about 12% of the barrier) above CCSD(T) at 100 highest saddles whose O–O is over 1.7 Å, by up to 49, but on average level with it at 292 shorter ones. So a barrier with a long O–O is probably too high, and its choice between two mechanisms with unlike O–O lengths is unreliable. The products' complex is the lowest oxidised form that was found, which may lie further steps beyond the last saddle. In our own tests, three new searches in place of the one, with an earlier and less thorough way of following them up, moved 102 barriers by 4 kJ/mol (6%) on average, 13 of them by over 10, and by at most 26. Converging and vibrating the structures again in a triple-zeta basis on every atom moved 21 smaller cases' barriers by 1.2 kJ/mol (1.4%) on average, and by at most 4. The forces leave out the grid's response. Adding it, on a finer grid, moved 34 structures' free energies by 0.3 kJ/mol on average (0.4% of a typical barrier), and by at most 3.", "separate_reactants": {"about": "The zero of every level is the cluster alone at 1 mol/L, and the etchant together with its waters at 1 mol/L, each in the continuum. That leaves out the coming together of NH₃ and H₂O₂ from a dilute bath, whose free energy is +3 kJ/mol by ωB97M-V at 1 mol/L, from three waters round each.", "cluster": {"centre": "Si1", "centre's_charge": 0.59, "centre's_neighbours": [{"atoms": "Si1–H2", "group": "H, which leaves", "length_ang": 1.484, "bond_order": 0.97, "charge": -0.15}, {"atoms": "Si1–H3", "group": "H", "length_ang": 1.484, "bond_order": 0.97, "charge": -0.15, "angle_from_the_leaving_atom": 109}, {"atoms": "Si1–H4", "group": "H", "length_ang": 1.484, "bond_order": 0.97, "charge": -0.15, "angle_from_the_leaving_atom": 109}, {"atoms": "Si1–H5", "group": "H", "length_ang": 1.484, "bond_order": 0.97, "charge": -0.15, "angle_from_the_leaving_atom": 109}], "highest_filled_eV": -12.002, "lowest_empty_eV": 1.336}, "etchant_with_its_waters": {"molecules": "H₂O₂ + NH₃ + 3 H₂O", "highest_filled_eV": -10.094}}, "mechanism": "oxidation in several steps", "lowest_path_found": [{"point": "the reactants' complex", "molecules": "H₂O₂ + SiH₄ + NH₃ + 3 H₂O", "free_energy_at_25_C_kJ_per_mol": {"ωB97M-V": 25.5, "PBE0-D3(BJ)": 24.1, "r²SCAN-D4": 25.3, "LC-ωPBE-D3(BJ)": 24.7, "CCSD(T)": 26.5, "ωB97M-V in C-PCM": 30.8}, "energy_without_thermal_terms_by_ωB97M-V_kJ_per_mol": -14.1, "centre": "Si1", "centre's_charge": 0.57, "centre's_neighbours": [{"atoms": "Si1–H2", "group": "H, which leaves", "length_ang": 1.482, "bond_order": 0.97, "charge": -0.14}, {"atoms": "Si1–H9", "group": "H", "length_ang": 1.483, "bond_order": 0.97, "charge": -0.14, "angle_from_the_leaving_atom": 110}, {"atoms": "Si1–H10", "group": "H", "length_ang": 1.482, "bond_order": 0.96, "charge": -0.15, "angle_from_the_leaving_atom": 110}, {"atoms": "Si1–H11", "group": "H", "length_ang": 1.485, "bond_order": 0.96, "charge": -0.14, "angle_from_the_leaving_atom": 109}], "imaginary_modes_counted_as_real_per_cm": ["15i"]}, {"point": "saddle 1", "what": "Between the two ends of its descents, Si1–O3 forms.", "unstable_mode_per_cm": "62i", "that_mode_mostly_changes": ["Si1–O3"], "free_energy_at_25_C_kJ_per_mol": {"ωB97M-V": 58.7, "PBE0-D3(BJ)": 58.2, "r²SCAN-D4": 53.3, "LC-ωPBE-D3(BJ)": 61.1, "CCSD(T)": 63.5, "ωB97M-V in C-PCM": 63.0}, "energy_without_thermal_terms_by_ωB97M-V_kJ_per_mol": 5.6, "centre": "Si1", "centre's_charge": 0.61, "centre's_neighbours": [{"atoms": "Si1–H2", "group": "H, which leaves", "length_ang": 1.485, "bond_order": 0.93, "charge": -0.17}, {"atoms": "Si1–O3", "group": "O(O)", "length_ang": 2.341, "bond_order": 0.16, "charge": -0.52, "hydrogen_bonds_accepted": 2, "angle_from_the_leaving_atom": 76}, {"atoms": "Si1–H9", "group": "H", "length_ang": 1.487, "bond_order": 0.94, "charge": -0.17, "angle_from_the_leaving_atom": 117}, {"atoms": "Si1–H10", "group": "H", "length_ang": 1.483, "bond_order": 0.95, "charge": -0.16, "angle_from_the_leaving_atom": 116}, {"atoms": "Si1–H11", "group": "H", "length_ang": 1.515, "bond_order": 0.87, "charge": -0.22, "angle_from_the_leaving_atom": 102}]}, {"point": "intermediate 1", "what": "an adduct", "molecules": "SiH₅O₂⁻ + NH₄⁺ + 3 H₂O", "free_energy_at_25_C_kJ_per_mol": {"ωB97M-V": 54.1, "PBE0-D3(BJ)": 54.2, "r²SCAN-D4": 48.8, "LC-ωPBE-D3(BJ)": 57.4, "CCSD(T)": 58.7, "ωB97M-V in C-PCM": 57.9}, "energy_without_thermal_terms_by_ωB97M-V_kJ_per_mol": -0.8, "centre": "Si1", "centre's_charge": 0.64, "centre's_neighbours": [{"atoms": "Si1–H2", "group": "H, which leaves", "length_ang": 1.496, "bond_order": 0.9, "charge": -0.19}, {"atoms": "Si1–O3", "group": "O(O)", "length_ang": 2.049, "bond_order": 0.27, "charge": -0.51, "hydrogen_bonds_accepted": 2, "angle_from_the_leaving_atom": 78}, {"atoms": "Si1–H9", "group": "H", "length_ang": 1.495, "bond_order": 0.92, "charge": -0.2, "angle_from_the_leaving_atom": 120}, {"atoms": "Si1–H10", "group": "H", "length_ang": 1.491, "bond_order": 0.93, "charge": -0.19, "angle_from_the_leaving_atom": 119}, {"atoms": "Si1–H11", "group": "H", "length_ang": 1.54, "bond_order": 0.83, "charge": -0.26, "angle_from_the_leaving_atom": 97}]}, {"point": "saddle 2", "what": "Between the two ends of its descents, H2–O4 forms, Si1–H2 breaks, O3–O4 breaks and H16 moves from N5 to O3.", "unstable_mode_per_cm": "651i", "that_mode_mostly_changes": ["H2–O4", "O3–O4"], "free_energy_at_25_C_kJ_per_mol": {"ωB97M-V": 112.0, "PBE0-D3(BJ)": 96.1, "r²SCAN-D4": 65.0, "LC-ωPBE-D3(BJ)": 130.5, "CCSD(T)": 105.8, "ωB97M-V in C-PCM": 114.5}, "energy_without_thermal_terms_by_ωB97M-V_kJ_per_mol": 62.4, "centre": "Si1", "centre's_charge": 0.77, "centre's_neighbours": [{"atoms": "Si1–H2", "group": "H, which leaves", "length_ang": 1.616, "bond_order": 0.56, "charge": -0.2}, {"atoms": "Si1–O4", "group": "O(O)", "length_ang": 1.76, "bond_order": 0.55, "charge": -0.56, "hydrogen_bonds_accepted": 1, "angle_from_the_leaving_atom": 63}, {"atoms": "Si1–H9", "group": "H", "length_ang": 1.502, "bond_order": 0.89, "charge": -0.21, "angle_from_the_leaving_atom": 95}, {"atoms": "Si1–H10", "group": "H", "length_ang": 1.518, "bond_order": 0.81, "charge": -0.26, "angle_from_the_leaving_atom": 156}, {"atoms": "Si1–H11", "group": "H", "length_ang": 1.507, "bond_order": 0.88, "charge": -0.21, "angle_from_the_leaving_atom": 93}], "other_changing_bonds": [{"atoms": "H2–O4", "length_ang": 1.759, "bond_order": 0.2}, {"atoms": "O3–O4", "length_ang": 1.666, "bond_order": 0.74}]}, {"point": "the products' complex", "molecules": "SiH₃O⁻ + NH₄⁺ + 4 H₂O", "free_energy_at_25_C_kJ_per_mol": {"ωB97M-V": -392.7, "PBE0-D3(BJ)": -394.7, "r²SCAN-D4": -398.5, "LC-ωPBE-D3(BJ)": -395.1, "CCSD(T)": -403.0, "ωB97M-V in C-PCM": -390.1}, "energy_without_thermal_terms_by_ωB97M-V_kJ_per_mol": -452.7, "centre": "Si1", "centre's_charge": 1.02, "centre's_neighbours": [{"atoms": "Si1–H2", "group": "H(N), which leaves", "length_ang": 4.114, "bond_order": 0, "charge": 0.37}, {"atoms": "Si1–O3", "group": "O", "length_ang": 1.615, "bond_order": 0.89, "charge": -1.04, "hydrogen_bonds_accepted": 3}, {"atoms": "Si1–H9", "group": "H", "length_ang": 1.496, "bond_order": 0.89, "charge": -0.21}, {"atoms": "Si1–H10", "group": "H", "length_ang": 1.495, "bond_order": 0.89, "charge": -0.21}, {"atoms": "Si1–H11", "group": "H", "length_ang": 1.496, "bond_order": 0.89, "charge": -0.21}]}], "barrier": {"at_25_C_kJ_per_mol": {"ωB97M-V": 112.0, "PBE0-D3(BJ)": 96.1, "r²SCAN-D4": 65.0, "LC-ωPBE-D3(BJ)": 130.5, "CCSD(T)": 105.8, "ωB97M-V in C-PCM": 114.5}, "range_over_the_methods_kJ_per_mol": 65.5, "that_range_as_percent_of_ωB97M-V's_barrier": 58, "by_ωB97M-V_it_runs": "from the separate reactants to saddle 2", "its_parts_by_ωB97M-V_kJ_per_mol": {"energy_in_a_vacuum": 96.5, "the_continuum": -34.1, "zero_point_energy": 6.8, "thermal_enthalpy": -2.0, "minus_T_times_entropy": 44.8}, "the_same_rise_by_the_structures'_B3LYP-D4_kJ_per_mol": 107.1}, "rates": [{"celsius": 25, "barrier_by_ωB97M-V_kJ_per_mol": 112.0, "log10_of_the_rate_per_second_with_1_mol_per_L_of_etchant_with_its_parts_together": {"ωB97M-V": -6.8, "PBE0-D3(BJ)": -4.0, "r²SCAN-D4": 1.4, "LC-ωPBE-D3(BJ)": -10.1, "CCSD(T)": -5.7, "ωB97M-V in C-PCM": -7.3}}, {"celsius": 80, "barrier_by_ωB97M-V_kJ_per_mol": 120.3, "log10_of_the_rate_per_second_with_1_mol_per_L_of_etchant_with_its_parts_together": {"ωB97M-V": -4.9, "PBE0-D3(BJ)": -2.6, "r²SCAN-D4": 2.0, "LC-ωPBE-D3(BJ)": -7.7, "CCSD(T)": -4.0, "ωB97M-V in C-PCM": -5.3}}], "another_path": {"mechanism": "oxidation in one step", "points": ["the reactants' complex", {"point": "saddle 3", "what": "Between the two ends of its descents, Si1–O3 forms, H2–O3 forms, Si1–H2 breaks and O3–O4 breaks.", "unstable_mode_per_cm": "684i", "that_mode_mostly_changes": ["H2–O3", "O3–O4"], "free_energy_at_25_C_kJ_per_mol": {"ωB97M-V": 118.2, "PBE0-D3(BJ)": 101.1, "r²SCAN-D4": 67.4, "LC-ωPBE-D3(BJ)": 137.9, "CCSD(T)": 101.6, "ωB97M-V in C-PCM": 122.9}, "energy_without_thermal_terms_by_ωB97M-V_kJ_per_mol": 73.8, "centre": "Si1", "centre's_charge": 0.79, "centre's_neighbours": [{"atoms": "Si1–H2", "group": "H, which leaves", "length_ang": 1.625, "bond_order": 0.54, "charge": -0.18}, {"atoms": "Si1–O3", "group": "O(O)", "length_ang": 1.75, "bond_order": 0.55, "charge": -0.56, "hydrogen_bonds_accepted": 2, "angle_from_the_leaving_atom": 62}, {"atoms": "Si1–H9", "group": "H", "length_ang": 1.5, "bond_order": 0.89, "charge": -0.2, "angle_from_the_leaving_atom": 94}, {"atoms": "Si1–H10", "group": "H", "length_ang": 1.524, "bond_order": 0.79, "charge": -0.26, "angle_from_the_leaving_atom": 155}, {"atoms": "Si1–H11", "group": "H", "length_ang": 1.5, "bond_order": 0.89, "charge": -0.2, "angle_from_the_leaving_atom": 95}], "other_changing_bonds": [{"atoms": "H2–O3", "length_ang": 1.742, "bond_order": 0.21}, {"atoms": "O3–O4", "length_ang": 1.692, "bond_order": 0.72}]}, "the products' complex"], "barrier_at_25_C_kJ_per_mol": {"ωB97M-V": 118.2, "PBE0-D3(BJ)": 101.1, "r²SCAN-D4": 67.4, "LC-ωPBE-D3(BJ)": 137.9, "CCSD(T)": 101.6, "ωB97M-V in C-PCM": 122.9}}, "net_reaction": {"about": "That bond's reaction with the neutral reagent, between separate molecules in the continuum with no explicit water, each at 1 mol/L but for water, which is pure. The path's own products may differ from these, as by taking up water. Against eight measured equilibria, ωB97M-V's net reactions are 28 kJ/mol (109%) too favourable for the four in which HF replaces a borate's OH, and 6 (47%) off on average for the rest.", "smiles": "OO + [SiH4] >> O + O[SiH3]", "free_energy_at_25_C_kJ_per_mol": {"ωB97M-V": -412.6, "PBE0-D3(BJ)": -406.2, "r²SCAN-D4": -408.1, "LC-ωPBE-D3(BJ)": -413.0, "CCSD(T)": -425.0, "ωB97M-V in C-PCM": -410.1}, "energy_without_thermal_terms_by_ωB97M-V_kJ_per_mol": -430.5}, "starts_in_the_search": 8688, "series": ["Si–H, with H or SiH₃ on the centre, in which what changes is the number of SiH₃ groups on the centre", "Si–H, with H or GeH₃ on the centre, in which what changes is the number of GeH₃ groups on the centre", "Si–H, with H or OH on the centre, in which what changes is the number of OH groups on the centre", "Si–H, with H or F on the centre, in which what changes is the number of F groups on the centre", "Si–H, with H or NH₂ on the centre, in which what changes is the number of NH₂ groups on the centre", "Si–H, with H or CH₃ on the centre, in which what changes is the number of CH₃ groups on the centre", "SiH₃–H with each etchant"], "structures_ang": {"the separate cluster": ["Si 0.000 0.000 0.000", "H 0.096 1.354 0.601", "H 1.251 -0.303 -0.740", "H -0.196 -1.005 1.074", "H -1.151 -0.045 -0.936"], "the reactants' complex": ["Si -0.181 2.059 1.307", "H 1.213 1.876 0.838", "O 0.452 -2.454 -0.867", "O 1.351 -1.330 -0.768", "N 1.840 -1.223 1.834", "O -1.964 -1.416 -0.292", "O -2.162 0.761 -1.922", "O 0.540 0.844 -2.204", "H -0.949 2.838 0.305", "H -0.819 0.735 1.503", "H -0.173 2.793 2.597", "H -0.441 -2.053 -0.664", "H 0.834 0.675 -3.112", "H 2.372 -2.033 2.162", "H 1.550 -1.273 0.247", "H 2.378 -0.393 2.094", "H -1.936 -1.090 0.620", "H 0.975 -1.197 2.380", "H -2.098 -0.604 -0.846", "H -2.434 1.567 -1.458", "H -1.186 0.864 -2.068", "H 0.837 0.055 -1.685"], "saddle 1": ["Si -1.603 2.634 -0.652", "H -1.530 1.691 -1.797", "O -0.649 0.697 0.253", "O -0.095 0.945 1.576", "N 1.453 -0.092 -1.114", "O 1.791 -1.091 2.113", "O -1.558 -1.788 0.368", "O 0.952 -2.738 -0.042", "H -0.318 3.154 -0.114", "H -2.633 2.342 0.373", "H -2.170 3.874 -1.314", "H 0.583 0.289 -0.570", "H 0.321 1.821 1.477", "H -0.015 -2.540 0.065", "H 2.314 0.344 -0.769", "H 1.363 0.098 -2.117", "H 1.578 -1.752 1.422", "H 1.158 -0.361 1.943", "H -1.274 -0.822 0.332", "H -2.198 -1.892 -0.352", "H 1.028 -3.700 -0.127", "H 1.500 -1.113 -0.955"], "intermediate 1": ["Si -1.657 2.414 -0.524", "H -1.615 1.503 -1.710", "O -0.506 0.871 0.180", "O -0.003 1.101 1.522", "N 1.620 -0.165 -1.113", "O 1.659 -1.111 2.182", "O -1.605 -1.577 0.258", "O 0.851 -2.697 -0.039", "H -0.478 3.266 -0.179", "H -2.589 2.107 0.599", "H -2.501 3.525 -1.176", "H 0.793 0.326 -0.644", "H 0.540 1.905 1.420", "H -0.107 -2.444 0.019", "H 2.504 0.192 -0.737", "H 1.599 -0.014 -2.126", "H 1.450 -1.759 1.478", "H 1.098 -0.337 1.966", "H -1.255 -0.642 0.235", "H -2.214 -1.637 -0.493", "H 0.877 -3.649 -0.215", "H 1.538 -1.179 -0.903"], "saddle 2": ["Si 2.405 0.474 0.263", "H 2.706 -0.880 -0.565", "O 0.002 -0.689 1.519", "O 1.308 -0.882 0.503", "N -1.217 1.620 0.606", "O -0.361 -1.502 -1.653", "O -2.124 -2.063 0.478", "O -0.953 1.117 -2.143", "H 2.280 1.354 -0.948", "H 1.726 1.346 1.303", "H 3.823 0.589 0.760", "H 0.425 -0.825 2.383", "H -1.364 -1.669 0.971", "H -0.761 2.487 0.910", "H -2.208 1.655 0.866", "H -0.755 0.796 1.066", "H 0.342 -1.337 -0.983", "H -1.112 -1.798 -1.094", "H -1.129 1.519 -0.436", "H -2.152 -2.991 0.752", "H -0.729 0.154 -2.049", "H -0.154 1.525 -2.510"], "the products' complex": ["Si 0.498 2.363 -1.705", "H 1.520 1.263 2.126", "O 0.249 1.039 -0.815", "O -1.847 -2.103 1.269", "N 0.690 0.766 1.788", "O 0.920 -2.071 1.455", "O 1.606 -1.211 -1.098", "O -2.133 -0.019 -0.465", "H -0.759 2.874 -2.333", "H 1.462 2.127 -2.823", "H 1.056 3.494 -0.899", "H -1.984 -1.376 0.606", "H -2.240 -2.891 0.865", "H 0.833 -0.264 1.870", "H 0.516 0.979 0.746", "H -0.118 1.048 2.351", "H 1.193 -1.882 0.526", "H -0.058 -2.183 1.400", "H 1.210 -1.713 -1.825", "H 1.090 -0.350 -1.060", "H -2.471 -0.287 -1.332", "H -1.233 0.395 -0.646"], "saddle 3": ["Si -2.108 1.127 0.518", "H -1.658 -0.065 1.527", "O -0.678 0.202 0.112", "O 0.157 0.613 -1.302", "N 1.662 -0.078 1.666", "O -0.612 -2.623 -0.029", "O -0.143 -1.757 -2.713", "O 2.714 1.223 -0.597", "H -2.131 2.181 1.585", "H -1.987 2.009 -0.720", "H -3.502 0.607 0.333", "H 1.957 -1.054 1.773", "H -0.405 1.356 -1.592", "H 1.685 0.387 2.580", "H 0.701 -0.037 1.262", "H 2.285 0.417 0.987", "H -0.704 -1.654 0.098", "H -1.479 -2.987 0.203", "H -0.339 -2.296 -1.920", "H -0.037 -0.858 -2.322", "H 2.839 2.182 -0.529", "H 1.783 1.104 -0.921"]}, "run_times": ["search by a learned potential (OrbMol-v2) plus a model of solvation, 2 runs (17 to 22 atoms): 508 to 1,547 s each on 16 vCPUs (AMD EPYC).", "convergence of saddles, with the descents to their ends, by B3LYP-D4 in C-PCM water, in PySCF, 3 runs (22 atoms): 357 to 582 s each on 8 vCPUs (AMD EPYC, Intel Xeon).", "relaxation of the lowest candidates by B3LYP-D4 in C-PCM water, in PySCF, 3 runs (22 atoms): 234 to 352 s each on 8 vCPUs (AMD EPYC).", "vibrations by B3LYP-D4 in C-PCM water, in PySCF, 7 runs (17 to 22 atoms): 131 to 427 s each on 16 vCPUs (AMD EPYC, Intel Xeon).", "search by a learned potential (OrbMol-v2) plus a model of solvation, 4 runs (3 to 6 atoms): 10 to 60 s each on 4 vCPUs (AMD EPYC).", "relaxation of the lowest candidates by B3LYP-D4 in C-PCM water, in PySCF, 5 runs (3 to 17 atoms): 15 to 174 s each on 4 vCPUs (AMD EPYC).", "vibrations by B3LYP-D4 in C-PCM water, in PySCF, 4 runs (3 to 6 atoms): 7 to 21 s each on 4 vCPUs (AMD EPYC).", "def2-TZVPD single points in PySCF, in four functionals in SMD water, and in ωB97M-V also in C-PCM and a vacuum, 11 runs (3 to 22 atoms): 18 to 459 s each on 4 vCPUs (AMD EPYC, Intel Xeon)."]}